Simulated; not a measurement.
{"material": "amorphous SiO₂/largely crystalline HfO₂ with an oxide layer of 50% Ga and 50% V", "family": "dipole layers between amorphous silica and largely crystalline hafnia", "design": {"dopant": "V", "codopant": "Ga", "share": 50}, "added_cations_1e14_per_cm2": {"Ga": 3.63, "V": 3.63}, "method": "Learned potentials made this structure. NEP89 quenched the two films, and PET-MAD relaxed them, and then, with every mass set to 25 u, melted the middle of the stack at 5000 K, held it at 3200 K for 4.5 ps, cooled it to 1400 K in 9 ps and then to 100 K, and relaxed it. r²SCAN at 500 eV (PAW, Γ point, dipole correction) then relaxed it for up to 12 steps, towards 0.12 eV/Å. Atoms tagged 0 stayed where the potentials put them, and those tagged 2 moved as one body. The undoped stacks' and crystalline oxides' values were calculated beforehand in the DFT code, with the same PAW files. A threshold shift is the vacuum step of a blank, which is the same stack with a layer of HfO₂, less this stack's.", "check_against_measurements": "This method missed its check: for six elements, differences between mean shifts were 0.32 V off, where 0.25 was allowed and predicting no change gives 0.44. That supports a large change's direction, and not its size. The other quantities are unchecked. No measured shift was compared for Ga. No measured shift was compared for V.", "limits": "There is no silicon channel, gate metal or fixed charge, and the layer was put at the interface by hand. The potentials have no explicit long-range electrostatics. PET-MAD's energies favour large dipoles more than r²SCAN's do, so it probably exaggerates differences between layers. The slab's free faces can set its gap. The melt's height is fixed by an assumed volume for each oxide, which the added thickness mostly repeats.", "note": "This is one small glass. Its step scatters from glass to glass by 0.6 to 1.2 V, depending on the layer, so only the mean of many is a prediction. A state's shares are as the DFT code divides it among the atoms, and another division would give other shares.", "zero_of_the_shifts": "The blank only adds HfO₂ to HfO₂, which should shift nothing, yet its vacuum step lies 0.26 ± 0.05 V from that of the stack with no layer, for an unknown cause. So the zero of these shifts is unsure by about that much, and those from the blank were mostly more negative than the measured ones. This layer's mean shift is negative from the blank and positive from the stack with no layer, so the calculation doesn't show which way it moves a threshold.", "threshold_shift_of_all_cells_V": {"mean": -0.063, "standard_error": 0.073, "cells": 124, "mean_from_the_stack_with_no_layer": 0.216}, "r2SCAN": {"vacuum_step_hafnia_less_silica_eV": -1.42, "slab_gap_eV": 2.06, "highest_filled_state_shares": {"O": 0.96, "Si": 0.0, "Hf": 0.04, "Ga": 0.0, "V": 0.0}, "lowest_empty_state_shares": {"O": 0.28, "Si": 0.01, "Hf": 0.01, "Ga": 0.0, "V": 0.7}, "threshold_shift_V": -0.442, "largest_force_left_eV_per_angstrom": 0.106, "dopants": {"Ga": {"effective_coordination_number": 3.92, "oxygen_bond_angstrom": 1.854, "share_of_its_oxygens_on_Si": 0.2, "share_of_its_oxygens_on_Hf": 0.67}, "V": {"effective_coordination_number": 3.76, "oxygen_bond_angstrom": 1.711, "share_of_its_oxygens_on_Si": 0.44, "share_of_its_oxygens_on_Hf": 0.38}}, "Si_O_Si_bridges": 42, "oxygens_on_one_Si": 12, "O_O_bonds": 0}, "structure_from_the_learned_potentials": {"cell_angstrom": [10.5, 10.5, 29.0], "elements": "O O O O Si O Si O O O O O Si O O Si Si Si O Si Si O O O Si O Si O O Si O O O Si O O O O O Si Si O O Si O O O O O Si Si O O O O O O Si Si O Si O O O Si Si O O Si O O Si O Hf Hf O O O O O O O O O O O O Hf O O Hf Hf O O O Hf Hf O O Hf O Hf Hf O Hf Hf Hf Hf O O Hf O Hf O O O O O O O O O O Hf O O O O Hf Hf Hf Hf O O O O Hf O Hf O O Hf O O Ga O O O V O O O O O Ga V O V O O O O O O V O Ga Ga", "tags": "010011110010000101000110111100010010000011101100100010111111000110101101212112222211122112221222111211121121112222121111211121222112122222212111111111111111111111111111", "positions_angstrom": [[7.958, 3.794, 7.532], [6.171, 8.642, 9.934], [5.118, 6.359, 5.232], [9.864, 5.05, 5.981], [2.876, 9.737, 9.438], [0.752, 2.89, 9.624], [4.072, 3.07, 10.574], [4.983, 1.742, 10.287], [9.252, 0.925, 7.683], [0.346, 1.408, 5.55], [4.779, 4.095, 11.586], [6.62, 9.999, 7.546], [1.799, 3.466, 8.494], [5.679, 4.941, 7.321], [5.818, 0.955, 5.373], [0.666, 7.026, 11.751], [1.825, 1.175, 6.228], [8.125, 9.94, 13.333], [1.164, 7.209, 6.439], [4.845, 2.131, 5.924], [5.746, 4.946, 5.688], [6.623, 3.43, 9.569], [4.299, 6.046, 13.682], [1.703, 10.051, 6.233], [0.717, 1.438, 10.34], [5.784, 7.941, 14.988], [7.067, 8.102, 11.161], [6.096, 7.499, 12.315], [5.318, 7.782, 7.562], [0.31, 5.913, 7.013], [3.46, 8.271, 5.887], [2.906, 2.38, 11.519], [8.858, 8.914, 8.712], [5.643, 9.071, 8.495], [1.161, 8.366, 12.56], [2.117, 8.838, 8.312], [7.311, 4.863, 5.223], [4.976, 3.59, 5.172], [1.847, 2.175, 7.516], [2.095, 8.552, 6.714], [9.335, 7.469, 9.335], [9.518, 3.376, 13.555], [7.473, 0.797, 9.643], [9.296, 1.217, 6.054], [7.893, 9.355, 11.817], [3.246, 3.665, 9.276], [4.357, 10.012, 8.813], [9.771, 6.56, 8.038], [8.12, 7.083, 10.386], [6.4, 3.652, 8.005], [5.002, 7.804, 5.962], [8.697, 2.614, 5.478], [0.168, 7.43, 10.285], [8.28, 0.032, 5.504], [9.973, 0.451, 10.08], [7.056, 2.26, 11.877], [3.024, 8.908, 10.826], [8.811, 0.083, 9.001], [6.614, 1.976, 10.369], [9.988, 6.51, 12.79], [6.719, 10.214, 5.909], [3.318, 1.574, 5.65], [5.481, 2.404, 7.434], [0.562, 1.815, 11.971], [10.157, 1.922, 13.349], [8.514, 4.124, 6.036], [2.021, 0.565, 9.847], [6.064, 8.851, 5.284], [5.072, 7.511, 13.609], [6.776, 10.431, 14.062], [1.253, 4.799, 7.745], [2.631, 9.086, 12.386], [6.289, 2.364, 22.005], [4.128, 7.633, 18.025], [7.754, 2.362, 23.397], [1.473, 3.2, 17.629], [5.374, 0.664, 16.434], [1.036, 5.864, 22.008], [1.036, 9.369, 22.004], [1.038, 2.367, 22.014], [9.012, 9.377, 21.807], [3.8, 7.618, 23.764], [7.75, 0.87, 19.515], [8.207, 10.337, 16.657], [3.332, 9.108, 19.089], [6.606, 4.11, 23.827], [3.763, 9.378, 21.808], [1.568, 9.581, 19.839], [2.726, 0.846, 16.574], [3.798, 4.116, 23.774], [5.176, 7.612, 22.298], [7.758, 5.861, 23.396], [5.283, 0.412, 20.085], [1.361, 7.617, 23.816], [9.014, 2.365, 21.815], [5.17, 0.614, 22.297], [8.38, 2.74, 19.84], [0.149, 0.585, 20.226], [9.212, 0.653, 13.381], [10.42, 0.617, 22.299], [4.935, 5.644, 18.108], [4.276, 0.582, 18.384], [6.708, 9.373, 19.753], [6.611, 7.612, 23.823], [3.377, 4.292, 18.013], [4.834, 2.454, 15.713], [7.758, 9.366, 23.393], [1.064, 2.419, 19.447], [9.698, 2.129, 18.438], [0.772, 9.829, 18.0], [2.508, 5.864, 23.393], [6.285, 9.364, 22.008], [2.507, 2.366, 23.402], [9.046, 4.116, 23.771], [10.297, 3.952, 20.227], [1.354, 0.614, 23.826], [0.961, 1.864, 14.434], [3.289, 8.417, 16.514], [8.476, 8.916, 19.138], [6.007, 3.332, 14.519], [9.045, 0.614, 23.772], [9.434, 4.497, 11.096], [7.101, 4.228, 19.69], [1.034, 5.778, 19.629], [6.603, 0.614, 23.822], [7.431, 5.05, 12.745], [3.796, 0.617, 23.77], [1.358, 4.118, 23.828], [10.423, 7.617, 22.295], [9.267, 10.49, 18.263], [6.545, 9.64, 15.872], [10.422, 4.114, 22.302], [2.502, 6.272, 18.349], [9.013, 5.867, 21.811], [9.05, 7.618, 23.764], [3.766, 5.862, 21.811], [2.507, 9.369, 23.392], [3.763, 2.369, 21.816], [5.17, 4.111, 22.302], [0.742, 7.696, 20.187], [6.287, 5.86, 22.012], [10.327, 7.707, 14.731], [2.354, 4.081, 19.773], [1.604, 6.309, 14.489], [1.831, 2.392, 16.043], [9.798, 7.981, 16.753], [5.827, 7.473, 20.007], [3.824, 8.534, 13.287], [9.149, 6.46, 17.093], [5.69, 9.19, 17.955], [3.762, 1.818, 14.082], [7.543, 6.512, 17.728], [0.927, 9.262, 15.05], [4.576, 2.619, 17.947], [1.929, 9.651, 16.451], [2.457, 1.852, 13.059], [8.695, 8.696, 14.204], [9.093, 4.853, 12.594], [3.252, 3.722, 15.989], [9.336, 5.88, 15.52], [2.381, 0.139, 12.766], [2.561, 1.021, 19.423], [2.282, 3.88, 13.483], [1.938, 6.011, 11.819], [2.603, 5.514, 13.43], [10.175, 5.66, 18.229], [6.52, 5.865, 19.119], [6.191, 3.66, 12.731]]}, "structure_after_r2SCAN": {"cell_angstrom": [10.5, 10.5, 29.0], "elements": "O O O O Si O Si O O O O O Si O O Si Si Si O Si Si O O O Si O Si O O Si O O O Si O O O O O Si Si O O Si O O O O O Si Si O O O O O O Si Si O Si O O O Si Si O O Si O O Si O Hf Hf O O O O O O O O O O O O Hf O O Hf Hf O O O Hf Hf O O Hf O Hf Hf O Hf Hf Hf Hf O O Hf O Hf O O O O O O O O O O Hf O O O O Hf Hf Hf Hf O O O O Hf O Hf O O Hf O O Ga O O O V O O O O O Ga V O V O O O O O O V O Ga Ga", "tags": "010011110010000101000110111100010010000011101100100010111111000110101101212112222211122112221222111211121121112222121111211121222112122222212111111111111111111111111111", "positions_angstrom": [[7.958, 3.794, 7.532], [6.165, 8.615, 9.918], [5.118, 6.359, 5.232], [9.864, 5.05, 5.981], [2.89, 9.705, 9.436], [0.769, 2.868, 9.627], [4.068, 2.989, 10.544], [5.012, 1.706, 10.21], [9.252, 0.925, 7.683], [0.346, 1.408, 5.55], [4.741, 3.991, 11.604], [6.62, 9.999, 7.546], [1.799, 3.466, 8.494], [5.679, 4.941, 7.321], [5.818, 0.955, 5.373], [0.71, 6.84, 11.655], [1.825, 1.175, 6.228], [8.171, 9.766, 13.252], [1.164, 7.209, 6.439], [4.845, 2.131, 5.924], [5.746, 4.946, 5.688], [6.634, 3.429, 9.568], [4.319, 5.852, 13.549], [1.703, 10.051, 6.233], [0.735, 1.4, 10.313], [5.84, 7.645, 14.888], [7.073, 8.008, 11.094], [6.115, 7.355, 12.221], [5.318, 7.782, 7.562], [0.31, 5.913, 7.013], [3.46, 8.271, 5.887], [2.937, 2.201, 11.442], [8.858, 8.914, 8.712], [5.643, 9.071, 8.495], [1.231, 8.139, 12.496], [2.117, 8.838, 8.312], [7.311, 4.863, 5.223], [4.976, 3.59, 5.172], [1.847, 2.175, 7.516], [2.095, 8.552, 6.714], [9.333, 7.46, 9.313], [9.543, 3.193, 13.572], [7.484, 0.782, 9.626], [9.296, 1.217, 6.054], [7.932, 9.244, 11.723], [3.247, 3.646, 9.275], [4.357, 10.012, 8.813], [9.771, 6.56, 8.038], [8.112, 6.999, 10.306], [6.4, 3.652, 8.005], [5.002, 7.804, 5.962], [8.697, 2.614, 5.478], [0.175, 7.364, 10.245], [8.28, 0.032, 5.504], [9.982, 0.427, 10.064], [7.043, 2.193, 11.862], [3.056, 8.816, 10.778], [8.816, 0.076, 8.993], [6.628, 1.959, 10.34], [10.03, 6.295, 12.663], [6.719, 10.214, 5.909], [3.318, 1.574, 5.65], [5.481, 2.404, 7.434], [0.594, 1.727, 11.947], [10.191, 1.75, 13.324], [8.514, 4.124, 6.036], [2.018, 0.517, 9.814], [6.064, 8.851, 5.284], [5.095, 7.312, 13.507], [6.805, 10.194, 13.985], [1.253, 4.799, 7.745], [2.663, 8.93, 12.342], [6.255, 1.889, 21.812], [4.188, 7.201, 17.839], [7.72, 1.887, 23.205], [1.495, 2.782, 17.553], [5.428, 0.335, 16.335], [1.002, 5.39, 21.816], [1.002, 8.894, 21.812], [1.004, 1.893, 21.822], [8.978, 8.903, 21.615], [3.766, 7.143, 23.571], [7.778, 0.382, 19.34], [8.286, 9.987, 16.5], [3.377, 8.651, 18.906], [6.572, 3.635, 23.634], [3.729, 8.904, 21.616], [1.632, 9.11, 19.702], [2.778, 0.444, 16.479], [3.764, 3.641, 23.582], [5.142, 7.138, 22.106], [7.724, 5.386, 23.204], [5.303, -0.039, 19.929], [1.327, 7.142, 23.624], [8.98, 1.89, 21.623], [5.136, 0.14, 22.104], [8.395, 2.269, 19.628], [0.159, 0.09, 20.049], [9.244, 0.484, 13.322], [10.386, 0.143, 22.107], [4.976, 5.202, 17.918], [4.303, 0.179, 18.238], [6.743, 8.931, 19.59], [6.577, 7.138, 23.63], [3.391, 3.88, 17.929], [4.898, 2.138, 15.636], [7.724, 8.891, 23.201], [1.088, 1.953, 19.333], [9.753, 1.636, 18.278], [0.837, 9.351, 17.865], [2.474, 5.39, 23.201], [6.251, 8.889, 21.816], [2.473, 1.891, 23.21], [9.012, 3.642, 23.578], [10.268, 3.497, 20.031], [1.32, 0.14, 23.634], [0.996, 1.63, 14.381], [3.315, 7.979, 16.342], [8.484, 8.427, 18.936], [6.031, 3.145, 14.517], [9.011, 0.139, 23.58], [9.329, 4.243, 11.115], [7.131, 3.766, 19.465], [1.025, 5.325, 19.441], [6.569, 0.14, 23.63], [7.43, 4.919, 12.81], [3.762, 0.143, 23.578], [1.324, 3.644, 23.636], [10.389, 7.143, 22.103], [9.331, 10.003, 18.118], [6.598, 9.329, 15.769], [10.388, 3.639, 22.11], [2.542, 5.837, 18.228], [8.979, 5.392, 21.619], [9.016, 7.144, 23.572], [3.732, 5.388, 21.618], [2.473, 8.894, 23.2], [3.729, 1.895, 21.624], [5.136, 3.636, 22.11], [0.748, 7.227, 20.008], [6.253, 5.386, 21.819], [10.34, 7.45, 14.584], [2.35, 3.646, 19.669], [1.657, 6.07, 14.332], [1.874, 1.993, 15.981], [9.8, 7.598, 16.593], [5.855, 7.009, 19.791], [3.864, 8.366, 13.229], [9.188, 6.036, 16.859], [5.732, 8.785, 17.78], [3.833, 1.561, 13.976], [7.592, 6.023, 17.494], [0.947, 8.982, 14.94], [4.603, 2.225, 17.875], [1.994, 9.244, 16.329], [2.499, 1.686, 12.993], [8.755, 8.477, 14.046], [9.078, 4.657, 12.614], [3.272, 3.328, 15.917], [9.381, 5.551, 15.25], [2.352, -0.036, 12.713], [2.582, 0.558, 19.293], [2.339, 3.641, 13.408], [1.953, 5.782, 11.678], [2.648, 5.282, 13.275], [10.242, 5.217, 17.951], [6.561, 5.411, 18.907], [6.164, 3.556, 12.744]]}, "run_times": ["melt and quench of 2 cells with the learned potential PET-MAD, 64 runs (168 atoms): 2,579 to 6,578 s each on 4 vCPUs (AMD EPYC, Intel Xeon).", "r²SCAN relaxation, 128 runs (168 atoms): 126 to 1,663 s each on 16 vCPUs (AMD EPYC, Intel Xeon).", "HSE06 single point, 4 runs (168 atoms): 616 to 1,709 s each on 16 vCPUs (AMD EPYC, Intel Xeon)."]}